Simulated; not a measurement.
{"formula": "Hg2SnS2Br2", "space_group": "P2_1/c", "property": "surface energy and band edges", "of": {"face": "(1 0 0)", "termination": "Br, with Hg at 0.24 Å beneath it as cut"}, "method": {"name": "r²SCAN+rVV10 on a slab, with HSE06 for the band edges that are marked so", "program": "dft", "known_error": "In our tests on ten faces, ionisation energies were on average 0.4 eV off in HSE06 and 0.8 in r²SCAN, and up to 1.1 and 1.7 too low (MgO), and seven faces' affinities 0.3 and 0.4 eV off on average, and up to 0.9 and 1.2; the surface energy is untested."}, "notes": ["The cut breaks 4.0 Hg–Br (3.28 Å) and 4.0 Hg–S (2.38 Å) bonds per nm², for the two new faces together.", "The slab is bare and stoichiometric. A learned potential (PET-OMat) chose its cut and starting positions, from which r²SCAN+rVV10 relaxed it, with its middle held. A reconstruction may have been missed.", "The values leave out spin–orbit coupling.", "The remaining notes are on the crystal's structure and ground state.", "The gap in r²SCAN+rVV10 is typically 20 to 30% too narrow, by our tests."], "caution": "Some of these results are doubtful; see the notes after them.", "values": {"surface_energy_J_per_m2": 0.3, "ionisation_energy_eV": 6.12, "electron_affinity_eV": 4.03, "ionisation_energy_hse06_eV": 6.43, "electron_affinity_hse06_eV": 3.73, "gap_at_face_eV": 2.09, "tensile_surface_stress_averaged_over_directions_N_per_m": 0.4, "outer_atoms_move_out_from_slab_middle_A": {"Br": -0.06}}, "structure": {"cell": {"a": 9.296, "b": 8.065, "c": 12.506, "beta": 123.79}, "sites": [["Hg", "4e", 0.0845, 0.1806, 0.1249], ["Hg", "4e", 0.2643, 0.0567, 0.8898], ["Sn", "4e", 0.3555, 0.5859, 0.0791], ["S", "4e", 0.2027, 0.5844, 0.5254], ["S", "4e", 0.3543, 0.1889, 0.7678], ["Br", "4e", 0.0535, 0.1084, 0.3795], ["Br", "4e", 0.3956, 0.6744, 0.8786]], "relaxed_in": "r²SCAN+rVV10", "starting_structure": "a calculated one from the Materials Project", "slab": {"atoms": 84, "thickness_A": 23.2, "surface_cell": {"a": 8.06, "b": 12.51, "gamma": 90.0}}}, "ground_state": {"method": "r²SCAN+rVV10", "program": "dft", "energy_above_hull_meV_per_atom": 8, "magnetic_order": "none"}, "notes_on_the_results": {"notes": ["Relaxing moves Hg atoms by up to 1.3 Å, so the values are of a face that has rearranged, and may no longer end as it was cut.", "Another cut of this face gives 0.28 J/m².", "The remaining notes are on the crystal's structure and ground state.", "Learned potentials relaxed some other structures of this formula and put them higher, and DFT didn't calculate them, so one may still be lower."]}, "run_times": {"this_property": ["The learned potential PET-OMat, first guess at the structure, which DFT may not use (28 atoms): 11 s on 4 vCPUs (AMD EPYC).", "The learned potential PET-OMat, screening and relaxations of candidate slabs, 3 runs (at most 128 atoms): from 2.5 min (1 face) to 7.6 min (13 faces) on 16 vCPUs, summing to 13 min.", "r²SCAN+rVV10 relaxation in a fixed cell, 2 runs (56 atoms, 4 k-points, cell with vacuum): 5 s (6 steps) and 6 s (8 steps) on one H100 GPU.", "r²SCAN+rVV10 single point, 2 runs (56 atoms, cell with vacuum): 25 s (6 k-points) and 51 s (9 k-points) on 16 vCPUs (AMD EPYC).", "r²SCAN+rVV10 single point, 3 runs (28 atoms): from 20 s (24 k-points) to 34 s (3×3×3 k-mesh) on 4 vCPUs, summing to 81 s.", "r²SCAN+rVV10 relaxation in a fixed cell, 6 runs (4 k-points, cell with vacuum): from 38 s (56 atoms, 6 steps) to 96 s (84 atoms, 8 steps) on 16 vCPUs, summing to 6.3 min.", "r²SCAN+rVV10 single point, 11 runs (cell with vacuum): from 13 s (56 atoms, 2 k-points) to 85 s (84 atoms, 9 k-points) on 16 vCPUs (AMD EPYC), summing to 7.2 min.", "r²SCAN+rVV10 single point with band energies, 5 runs: from 9 s (28 atoms, 18 k-points, bands at 1 k-point) to 2.8 min (84 atoms, 9 k-points, bands at 17 k-points, cell with vacuum) on 16 vCPUs, summing to 9.1 min.", "r²SCAN+rVV10 single point with band energies (28 atoms, 12 k-points, bands at 1 k-point): 24 s on 4 vCPUs (Intel Xeon).", "HSE06 single point with band energies (28 atoms, 18 k-points, bands at 4 k-points): 26 s on 32 vCPUs (AMD EPYC).", "HSE06 single point, 4 runs (56 atoms, cell with vacuum): from 61 s (2 k-points) to 2.5 min (4 k-points) on 16 vCPUs (AMD EPYC), summing to 6.0 min.", "Together these used 12 vCPU-hours and 11 s of an H100.", "These runs were for 4 cuts of its faces together."]}}